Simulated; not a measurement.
{"formula": "RbSc(SeO3)2", "space_group": "P6_3mc", "property": "an insulator's gap by GW with its levels iterated, and r²SCAN's screening held", "method": {"name": "evGW₀, starting from the crystal as relaxed in r²SCAN", "program": "VASP 6.6.1; our DFT code", "as_run": ["evGW₀, by VASP on top of our DFT code's G₀W₀, on the structure that r²SCAN relaxed in our DFT code, without spin–orbit coupling or phonons. The levels in G are iterated, while the orbitals and the screening stay r²SCAN's."], "by_quantity": ["band gap, least direct gap: evGW₀"], "in_general": "The quasiparticle levels are put back into the Green's function until they reproduce themselves, while the orbitals and the screening stay r²SCAN's. That suits s and p semiconductors, and fails where r²SCAN's bands are poor. Spin–orbit coupling and phonons are left out. On nine simple solids it missed measured gaps, with phonons' effect removed, by 0.1 eV on average and 0.4 at worst. Our DFT code calculates the first step and VASP the further cycles. Our own scripts extrapolate the first step in plane waves and k-points, add the cycles' change, and interpolate onto denser bands."}, "notes": ["evGW₀, by VASP on top of our DFT code's G₀W₀, on the structure that r²SCAN relaxed in our DFT code, without spin–orbit coupling or phonons. The levels in G are iterated, while the orbitals and the screening stay r²SCAN's."], "structure": {"cell": {"a": 5.622, "c": 12.263}, "sites": [["Rb", "2b", "1/3", "2/3", 0], ["Sc", "2b", "1/3", "2/3", 0.3092], ["Se", "2a", 0, 0, 0.3441], ["Se", "2b", "1/3", "2/3", 0.6527], ["O", "6c", 0.1559, 0.8441, 0.4084], ["O", "6c", 0.4904, 0.5096, 0.7119]], "relaxed_in": "r²SCAN", "starting_structure": "a measured one from the Crystallography Open Database"}, "values": {"band_gap_by_evGW₀_in_eV": 7.8, "least_direct_gap_by_evGW₀_in_eV": 7.85}, "notes_on_the_results": {"notes": ["Band gap by evGW₀: 7.80 eV, indirect, from a point near k = (0.14, 0, 0) to M. The least direct gap is 7.85 eV, at Γ. Other k-points, in another valley or along a flat band, lie so near an edge in energy that whether the gap is direct is too close to tell. Taken at face value, the conduction band is 0.04 eV higher at Γ than at M. Here k is in the reciprocal axes of the conventional cell.", "Between the two edge states r²SCAN gives a gap of 4.77 eV, one step of GW from it gives 7.34 and evGW₀ gives 7.80.", "One step keeps only the share Z of the correction, 0.78 at the top and 0.79 at the bottom, and iterating the levels restores part of the rest.", "Convergence: the first step is our DFT code's, extrapolated in its k-mesh and basis, with a remainder that is fitted to higher cutoffs in small cells. What the cycles add to it is VASP's, on 9 k-points with the screening cut off at 100 eV. The numerical error is about ±0.10 eV, its largest part from the first step's extrapolations."], "on_the_method": {"caveats": ["The numerical error is about ±0.10 eV, its largest part from the first step's extrapolations."], "uncertainty_of_the_calculation": {"band gap": "0.1 eV"}}}, "run_times": {"this_calculation": ["Our DFT code, G₀W₀@r²SCAN quasiparticle energies with their ground state, 3 runs (20 atoms): from 24 s (4 k-points, 850 bands, 100 eV screening cutoff) to 65 s (9 k-points, 850 bands, 100 eV screening cutoff) on 4 vCPUs (Intel Xeon), summing to 2.3 min.", "Our DFT code, G₀W₀@r²SCAN quasiparticle energies with their ground state, 3 runs (20 atoms): from 48 s (18 k-points, 850 bands, 100 eV screening cutoff) to 1.7 min (4 k-points, 3,283 bands, 260 eV screening cutoff) on 16 vCPUs, summing to 3.5 min.", "Our DFT code, r²SCAN single point with band energies (20 atoms, 32 k-points, bands at 4 k-points): 17 s on 4 vCPUs (Intel Xeon)."]}}